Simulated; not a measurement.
{"formula": "Zr3O3N2", "space_group": "Cmcm", "property": "point defect", "of": {"defect": "interstitial O"}, "method": {"name": "HSE06 supercell at one k-point, with the atoms held where r²SCAN left them after a search in PBEsol, and corrected for its size", "program": "VASP 6.6.1, with our DFT code for the band gap and the permittivities, and pydefect 0.10.1 for the correction"}, "notes": ["Charges from +2 to −2 were calculated, in a supercell of 80 atoms whose images lie 10.6 Å apart. There, at one mean-value k-point, away from Γ, VASP relaxed 18 defect structures with PBEsol, and then, with r²SCAN, the best at each charge that the defect held. A relaxation stops, often at its first step in the second functional, once it is predicted to gain under 4 meV more in the first or 8 meV in the second, and that gain is counted. One that runs out of steps may have up to 50 meV left. The size correction (after Kumagai and Oba) uses a static permittivity of 13 to 25 by axis.", "VASP then ran HSE06 on six of the defect's structures and on the perfect cell, with the atoms held. Those are the states that were stable in r²SCAN or might become so, and the hybrid hasn't tested any other charge. The valence-band top is the perfect cell's highest level, moved by r²SCAN's step from its k-point to the true top, and the gap of 4.1 eV is HSE06's by our DFT code.", "Each charge's spin was chosen at a k-point that splits degenerate levels, and in PBEsol unless another came close there, so a higher one may be the true one. Only its likeliest places were calculated, so a lower one may have been missed. Only the nearest neighbours are listed, so longer bonds may be left out.", "The remaining notes are on the crystal's structure and ground state.", "The gap in r²SCAN is typically 20 to 30% too narrow, by our tests."], "caution": "Some of these results are doubtful; see the notes after them.", "structure": {"cell": {"a": 4.048, "b": 10.643, "c": 10.646}, "sites": [["Zr", "4c", 0, 0.1909, 0.25], ["Zr", "8f", 0, 0.1434, 0.5577], ["O", "4c", 0, 0.753, 0.25], ["O", "8f", 0, 0.0436, 0.1156], ["N", "8f", 0, 0.2987, 0.0789]], "relaxed_in": "r²SCAN", "starting_structure": "a calculated one from the Materials Project"}, "values": {"host_band_gap_eV": 4.08, "stable_charges": [2, 1, 0, -2], "transition_levels": [{"charges": "+2/+1", "above_valence_band_eV": 0.45, "below_conduction_band_eV": 3.63}, {"charges": "+1/0", "above_valence_band_eV": 0.63, "below_conduction_band_eV": 3.45}, {"charges": "0/-2", "above_valence_band_eV": 1.88, "below_conduction_band_eV": 2.2}]}, "ground_state": {"method": "r²SCAN", "program": "our DFT code", "energy_above_hull_meV_per_atom": 7, "magnetic_order": "none"}, "notes_on_the_results": {"notes": ["As the Fermi level rises through the gap, the defect's charge goes from +2 to +1, then 0, then −2. (+2/+1) lies 0.45 eV above the valence-band top and 3.63 eV below the conduction-band bottom. (+1/0) lies 0.63 eV above the valence-band top and 3.45 eV below the conduction-band bottom. (0/−2) lies 1.88 eV above the valence-band top and 2.20 eV below the conduction-band bottom. It takes more than one electron at once (negative U), and there the charge −1 lies 1.04 eV higher.", "Counting from the valence-band top, the study from r²SCAN's energies, in the same gap, has (+2/+1) at 0.54 eV; (+1/0) at 0.69 eV; (0/−2) at 1.75 eV.", "At a charge of −2, it has 2 Zr at 1.99 Å. At a charge of 0, it has 1 N at 1.42 Å. At a charge of +1, with one unpaired electron and 79% of the atoms' spin on one N and one O, it has 1 N at 1.36 Å. At a charge of +2, with two unpaired electrons and 78% of the atoms' spin on one N and one O, it has 1 N at 1.29 Å.", "At a charge of +2, HSE06 leaves a force of 1.9 eV/Å, net of any in the perfect cell, on an atom, so that state might gain up to some tenths of an eV by relaxing.", "The charge +1 is stable by only 0.09 eV, which is within this method's error, so it may not be stable at all. HSE06 often makes so wide a gap too narrow, by a few tenths of an eV or, in the widest, by over 2 eV, so levels may lie further from one edge or both than is given, and one just inside the true gap may be missed.", "Another form of this crystal is 4 meV per atom lower, so this one may be unstable to a distortion that this supercell can't hold."], "on_the_method": {"known_error": "This sort of defect wasn't checked systematically, but donors' levels deeper than 0.1 eV were 0.3 eV from measured ones on average, and anion vacancies' 0.5 eV."}}, "run_times": {"this_property": ["Our DFT code, r²SCAN single point (16 atoms, 48 k-points): 5 s on 4 vCPUs (AMD EPYC 9R45).", "Our DFT code, HSE06 single point with band energies (16 atoms, 24 k-points, bands at 2 k-points): 43 s on 16 vCPUs (Intel Xeon).", "Our DFT code, r²SCAN single point with band energies (16 atoms, 96 k-points, bands at 4 k-points): 10 s on 4 vCPUs (AMD EPYC 9R45).", "Our DFT code, r²SCAN DFPT Γ-point phonons, permittivity and Born charges with their ground state (16 atoms, 48 k-points, further k-points of its own for the field's response): 45 s on 16 vCPUs (AMD EPYC).", "pydefect, finite-size charge corrections, 28 runs: 2 to 5 s each on 4 vCPUs, summing to 73 s.", "Its runs, timed or not, include those on the perfect crystal, and the semilocal search for the defect's structures."]}}